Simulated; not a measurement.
{"formula": "MnRh6Al5", "space_group": "Cmmm", "property": "Bader charges", "method": {"name": "r²SCAN, with Bader's analysis of the density", "program": "our DFT code", "known_error": "In our tests on over 100 crystals, our DFT code's and VASP's mean charges of an element differed by 0.01 e in the median, and by about 0.3 e at most, in perchlorates, where our DFT code's match a calculation with all the electrons."}, "notes": ["Sites are numbered by element in the order of the structure's list, and are given only where an element's atoms differ by 0.05 e or more.", "A Bader charge is not an oxidation state: in a salt it's usually smaller, and in an alloy it also counts how the atoms share the space.", "Our own script averages the atoms' charges, and gives any maximum of the density on a bond between two like atoms of a non-metal or metalloid to those atoms.", "Electrons between the atoms, as in an electride, count as an atom's unless the density has a maximum there.", "The remaining notes are on the crystal's structure and ground state.", "r²SCAN can give a metal moments that are too large, or that the real one lacks, and can choose the wrong order."], "structure": {"cell": {"a": 4.224, "b": 12.67, "c": 5.981}, "sites": [["Mn", "2a", 0, 0, 0], ["Rh", "4l", 0, 0.5, 0.2559], ["Rh", "8n", 0, 0.169, 0.2519], ["Al", "2d", 0, 0, 0.5], ["Al", "4i", 0, 0.3356, 0], ["Al", "4j", 0, 0.3336, 0.5]], "relaxed_in": "r²SCAN", "starting_structure": "a calculated one from the Alexandria database"}, "values": {"mean_charges_e": {"Mn": 0.85, "Rh": -1.85, "Al": 2.05}, "charges_of_unlike_sites_e": {"Al1": 2.04, "Al2": 2.02, "Al3": 2.09}, "mean_basin_volumes_Å3": {"Mn": 9.9, "Rh": 20.7, "Al": 5.2}}, "ground_state": {"method": "r²SCAN", "program": "our DFT code", "energy_above_hull_meV_per_atom": 0, "magnetic_order": "ferromagnetic"}, "run_times": {"this_property": ["Our DFT code, r²SCAN single point with Bader charges (12 atoms, 640 k-points, spin-polarised): 31 s on 16 vCPUs (AMD EPYC)."]}}